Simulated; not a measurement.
{"formula": "HgGa4As4Se", "space_group": "R3m", "property": "point defect", "of": {"defect": "As on Se's site"}, "method": {"name": "r²SCAN+rVV10 supercell at one k-point, searched from several starting structures in PBEsol, corrected for its size, and set against HSE06's band edges", "program": "VASP 6.6.1, with our DFT code for the band edges and the permittivity, and pydefect 0.10.1 for the correction"}, "notes": ["Charges from +1 to −1 were calculated, in a supercell of 70 atoms whose images lie 10.7 Å apart. There, at one mean-value k-point, away from Γ, VASP relaxed ten defect structures with PBEsol, and then, with r²SCAN+rVV10, the best at each charge that the defect held. A relaxation stops, often at its first step in the second functional, once it is predicted to gain under 4 meV more in the first or 8 meV in the second, and that gain is counted. One that runs out of steps may have up to 50 meV left. The size correction (after Kumagai and Oba) uses a static permittivity of 14.7 to 15.8 by axis.", "Only the nearest neighbours are listed, so longer bonds may be left out.", "The remaining notes are on the crystal's structure and ground state.", "Without spin–orbit coupling, a narrow gap in r²SCAN+rVV10 of a compound of Sb, Te, Hg or Tl can be too wide as well as too narrow.", "With spin–orbit coupling a gap in r²SCAN+rVV10 is usually too narrow, so it needn't be nearer the real one than the gap without."], "caution": "Some of these results are doubtful; see the notes after them.", "structure": {"cell": {"a": 4.026, "c": 50.365}, "sites": [["Hg", "3a", 0, 0, 0], ["Ga", "3a", 0, 0, 0.1949], ["Ga", "3a", 0, 0, 0.3992], ["Ga", "3a", 0, 0, 0.5925], ["Ga", "3a", 0, 0, 0.7971], ["As", "3a", 0, 0, 0.0503], ["As", "3a", 0, 0, 0.2436], ["As", "3a", 0, 0, 0.4479], ["As", "3a", 0, 0, 0.8457], ["Se", "3a", 0, 0, 0.6402]], "relaxed_in": "r²SCAN+rVV10", "starting_structure": "a calculated one, made by putting other elements into a structure from the Materials Project or the Crystallography Open Database and relaxing it with the learned potential PET-OMat"}, "values": {"host_band_gap_eV": 0.98, "stable_charges": [0, -1], "transition_levels": [{"charges": "0/-1", "above_valence_band_eV": 0.21, "below_conduction_band_eV": 0.77}], "formation_energy_with_fermi_level_at_valence_band_top_eV": {"+1": 1.18, "0": 0.95, "-1": 1.17}, "formation_energy_with_fermi_level_in_mid_gap_eV": 0.68, "growth_for_these_energies": {"favours_the_defect": "most", "chemical_potentials_from_elements_at_0_K_eV": {"As": 0.0, "Se": -0.6}, "in_equilibrium_with": ["the phases into which the crystal would decompose, in its place", "elemental As", "elemental Hg", "solid GaAs from the Materials Project", "solid HgGa₂Se₄ from the Materials Project"]}, "unpaired_electrons": {"0": 1, "-1": 0}}, "ground_state": {"method": "r²SCAN+rVV10", "program": "our DFT code", "energy_above_hull_meV_per_atom": 17, "magnetic_order": "none"}, "notes_on_the_results": {"notes": ["Aligned by the mean electrostatic potential, HSE06's valence-band top lies 0.18 eV below r²SCAN+rVV10's, and its conduction-band bottom 0.26 eV above r²SCAN+rVV10's, whose gap is 0.55 eV with the supercell's settings. These values leave out spin–orbit coupling, which narrows the ground state's gap by 0.11 eV. Unless it is said below, a deep level stays put while those edges move, so its depth changes by that edge's shift.", "No positive state was found to be stable in the gap (though the crossing (+1/0) lies only 0.22 eV inside the valence band). At a charge of 0 the hole has a wide orbital made of the band's own states, so that hole's energy is counted from the valence-band top, and moves with it from r²SCAN to HSE06.", "At a charge of −1, it has 1 Ga at 2.38 Å and 3 Hg at 2.52 Å, where Se had 1 Ga at 2.40 Å and 3 Hg at 2.68 Å. At a charge of 0, with one unpaired electron and 47% of the atoms' spin on one As and two Se, it has 1 Ga at 2.38 Å and 3 Hg at 2.56 to 2.59 Å, where Se had 1 Ga at 2.40 Å and 3 Hg at 2.68 Å.", "At a charge of +1 it or the atoms near it can rearrange, but the best such structure that was found misses being stable by 0.22 eV where it comes nearest: it has 1 Ga at 2.45 Å, 1 Se at 2.56 Å and 2 Hg at 2.57 to 2.78 Å, where Se had 1 Ga at 2.40 Å and 3 Hg at 2.68 Å (of which 1 Hg is now 3.14 Å away), and lies 0.7 Å off the site, and one Hg atom has moved 0.9 Å off its site.", "These energies put the crystal 17 meV per atom above its competing phases of other formulas, which is within the functional's error, so it is taken as level with them, which narrows the chemical potentials' range or fixes them.", "The following capture's numbers are only for information, and aren't settled, since a carrier has a wide orbital, which so small a cell confines. At a charge of 0 the defect can capture an electron from the conduction-band bottom, which frees 0.77 eV. The atoms then move, by 4.5 amu^½ Å in mass-weighted distance, and give 0.12 eV to phonons, so the emission peaks at 0.65 eV. Of that relaxation, 0.04 eV is the correction for the cell's size, mostly for the ions' polarisation beyond it. The motion and its forces are only those within the cell. By the forces that set off that motion, the phonons' mean energy is 19 meV, and so the Huang–Rhys factor is 6.3. That makes the band 0.11 eV wide at half its height in the cold, and 0.19 eV at 300 K. The two states' parabolas cross 0.86 eV up, which is the classical barrier to capture without light. Any error in HSE06's gap passes into these energies."], "on_the_method": {"known_error": "This sort of defect wasn't checked systematically, but donors' levels deeper than 0.1 eV were 0.4 eV from measured ones on average, and anion vacancies' 0.6 eV; formation energies were 0.5 eV off for Schottky and Frenkel pairs, nearly all in halides, and a like calculation of neutral oxygen vacancies was 0.8 eV off."}}, "run_times": {"this_property": ["Our DFT code, r²SCAN single point, 2 runs (10 atoms): 11 s (49 k-points) and 15 s (196 k-points) on 4 vCPUs (AMD EPYC).", "Our DFT code, r²SCAN single point with band energies (10 atoms, 121 k-points, bands at 88 k-points): 20 s on 16 vCPUs (AMD EPYC).", "Our DFT code, r²SCAN single point with band energies (10 atoms, 121 k-points, bands at 3 k-points): 15 s on 4 vCPUs (AMD EPYC).", "Our DFT code, HSE06 single point (10 atoms, 100 k-points): 1.9 min on 16 vCPUs (AMD EPYC).", "Our DFT code, r²SCAN single point with band energies (10 atoms, 100 k-points, bands at 4 k-points): 12 s on 4 vCPUs (AMD EPYC).", "Our DFT code, r²SCAN DFPT Γ-point phonons, permittivity and Born charges with their ground state (10 atoms, 196 k-points, further k-points of its own for the field's response): 3.1 min on 16 vCPUs (AMD EPYC).", "pydefect, finite-size charge corrections, 11 runs: 2 to 3 s each on 4 vCPUs (AMD EPYC), summing to 24 s.", "Its runs, timed or not, include those on the perfect crystal, and any on an element, but not those behind its hull of competing phases."]}}